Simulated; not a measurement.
{"formula": "Sc4AlC2S", "space_group": "P-6m2", "property": "electric field gradients and quadrupole couplings", "method": {"name": "r²SCAN", "program": "dft", "known_error": "In our tests on 74 crystals, 83 quadrupole couplings of various elements lay typically 10% from the measured ones, and within 25% four times in five, though small ones can be far off."}, "notes": ["The gradients are for atoms at rest. Vzz is the tensor's principal value of largest size. A coupling is the size of eQVzz/h, for the isotope's tabulated quadrupole moment Q (Stone, IAEA, INDC(NDS)-0833, 2021). A site's number counts its element's sites in the structure's order."], "caution": "Some of these results are doubtful; see the notes after them.", "structure": {"cell": {"a": 3.376, "c": 13.486}, "sites": [["Sc", "2g", 0, 0, 0.3684], ["Sc", "2h", "1/3", "2/3", 0.1864], ["Al", "1a", 0, 0, 0], ["C", "2i", "2/3", "1/3", 0.2763], ["S", "1d", "1/3", "2/3", 0.5]], "relaxed_in": "r²SCAN", "starting_structure": "a calculated one from the Open Quantum Materials Database"}, "values": {"sites": {"Sc1": {"Vzz_1e21_V_per_m2": -0.05, "asymmetry": 0.0, "isotope": "45Sc", "quadrupole_coupling_size_MHz": 0.259, "highest_NQR_line_MHz": 0.055}, "Sc2": {"Vzz_1e21_V_per_m2": 0.99, "asymmetry": 0.0, "isotope": "45Sc", "quadrupole_coupling_size_MHz": 5.26, "highest_NQR_line_MHz": 1.13}, "Al": {"Vzz_1e21_V_per_m2": -6.17, "asymmetry": 0.0, "Vzz_axis": "along c", "isotope": "27Al", "quadrupole_coupling_size_MHz": 21.9, "highest_NQR_line_MHz": 6.56}, "C": {"Vzz_1e21_V_per_m2": 0.45, "asymmetry": 0.0}, "S": {"Vzz_1e21_V_per_m2": 2.67, "asymmetry": 0.0, "isotope": "33S", "quadrupole_coupling_size_MHz": 4.48, "highest_NQR_line_MHz": 2.24}}}, "ground_state": {"method": "r²SCAN", "program": "dft", "energy_above_hull_meV_per_atom": 90, "magnetic_order": "none"}, "notes_on_the_results": {"notes": ["By Löwdin's projections, Al's p orbital along the axis of Vzz holds 1.14 electrons, and the two across it 0.61 each on average. These counts move charge from anions to cations, so they compare only between sites with like neighbours, and to about 0.03 electron. In our tests such counts followed large changes of a gradient, but not always those of about 10%.", "At Sc1, Sc2, C and S, a coarser mesh of k-points may change the gradient by up to a quarter, or by 0.04 × 10²¹ V/m² where it is small."]}, "run_times": {"this_property": ["r²SCAN single point with electric field gradients (8 atoms, 3,456 k-points): 12 s on 16 vCPUs (Intel Xeon).", "r²SCAN single point with electric field gradients (8 atoms, 1,805 k-points): 52 s on 4 vCPUs (Intel Xeon).", "r²SCAN single point (8 atoms, 900 k-points): 28 s on 4 vCPUs (Intel Xeon).", "Together these used 8.5 vCPU-minutes."]}}